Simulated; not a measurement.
{"material": "amorphous Sr₀.₈Al₀.₂O₀.₆₇N₀.₂₉ on 4H-SiC", "family": "amorphous insulators on GaN and silicon carbide", "design": {"channel": "4H-SiC", "host": "Sr", "guest": "Al", "share": 0.2, "nitrogen": 0.3}, "what": "one periodic stack of amorphous Sr₀.₈Al₀.₂O₀.₆₇N₀.₂₉ and 4H-SiC(0001), with two interfaces", "formula": "Al10Sr42C120H24N18O42Si120", "method": "Quenched from the melt with the learned potential PET-MAD, and partly relaxed in r²SCAN with the channel's inner planes held. The barriers use this stack's line-up, HSE06 edges for the channel, and dielectric-dependent PBE0 edges for the vibrating glass. The channel is two mirrored halves, whose backs are capped with hydrogen and face each other across a gap.", "check_against_measurements": {"summary": "Barriers for holes were compared with 18 photoemission values from three groups, mostly of simple oxides on GaN. A change of insulator within one group's values was 0.63 eV off, against 1.03 eV for predicting no change, but among the metal oxides alone it was hardly better than predicting no change. Barriers for electrons failed the same check (1.6 eV off, no better than no change), and oxynitrides, the interface's own dipole and the other properties are unchecked.", "properties": {"barrier for holes": {"bar": "missed, with an error in a change of 0.63 eV, where 0.5 was allowed and predicting no change gives 1.03", "least_change_taken_as_resolved": "0.65 eV"}}, "failed": {"barrier for electrons": "an error in a change of 1.63 eV, against a bar of 0.50 and 1.60 for predicting no change"}}, "known_limit": "Against 12 measured cases on GaN and SiC, ten of this method's conduction edges were within about 0.8 eV, as often high as low. MgO's was about 3 eV too low, and that of an oxide of Al and Ti 1.5 eV too high. So a change in the barrier for electrons between insulators was no better than predicting none.", "caveats": ["By our own rule, a cell is partly crystallised if its cations' strongest Bragg peak is over half a perfect crystal's. Glassy ones have 0.15 to 0.4 of it, and some lie between.", "The hybrid's gaps of these glasses can miss those of real films by about 2 eV either way. Silica's is 9.9 eV against a measured 8.9 (Afanas'ev and Stesmans, 2000), and MgO's barriers on GaN are 2.3 eV for holes and 0.1 for electrons, against a measured 1.2 and 2.8 (Supardan and colleagues, 2019)."], "quench_ps": 13.8, "partly_crystallised": false, "strongest_bragg_peak_of_the_cations": 0.276, "barriers_ev": {"electrons": 0.176, "holes": -0.48}, "r2scan_gap_at_one_k_point_ev": 0.322, "largest_force_left_ev_angstrom": 0.468, "structure_from_learned_potential": {"lattice_angstrom": [[9.228, 5.328, 0.0], [-9.228, 5.328, 0.0], [0.0, 0.0, 51.594]], "sites_fractional": [["Si", 0.9974, 0.5006, 0.5287], ["Si", 0.1853, 0.8229, 0.5324], ["Si", 0.9955, 0.9922, 0.5349], ["Si", 0.1665, 0.3424, 0.5335], ["Si", 0.3233, 0.6899, 0.5321], ["Si", 0.3284, 0.1626, 0.5341], ["Si", 0.4969, 0.4996, 0.5301], ["Si", 0.6552, 0.827, 0.5322], ["Si", 0.5056, 0.0071, 0.5334], ["Si", 0.6619, 0.3316, 0.5199], ["Si", 0.8268, 0.6631, 0.5312], ["Si", 0.8406, 0.1697, 0.5328], ["C", 0.1583, 0.66, 0.5153], ["C", 0.3361, 0.0028, 0.5203], ["C", 0.1634, 0.1681, 0.5221], ["C", 0.3322, 0.509, 0.5212], ["C", 0.4983, 0.8403, 0.519], ["C", 0.4921, 0.3293, 0.5185], ["C", 0.6644, 0.6654, 0.5182], ["C", 0.8303, 0.9957, 0.5207], ["C", 0.671, 0.1687, 0.5186], ["C", 0.8296, 0.5008, 0.5178], ["C", 0.0041, 0.8282, 0.5221], ["C", 0.0014, 0.3348, 0.5186], ["Si", 0.1661, 0.6659, 0.4807], ["Si", 0.3332, 0.0, 0.4832], ["Si", 0.1652, 0.1665, 0.4839], ["Si", 0.3325, 0.5027, 0.4833], ["Si", 0.4993, 0.8345, 0.4827], ["Si", 0.497, 0.332, 0.4813], ["Si", 0.6665, 0.6674, 0.4821], ["Si", 0.8333, 0.9993, 0.4835], ["Si", 0.6674, 0.1651, 0.4816], ["Si", 0.8342, 0.5017, 0.4809], ["Si", 0.0015, 0.8329, 0.4837], ["Si", 0.0013, 0.3332, 0.4824], ["C", 0.1667, 0.5, 0.4703], ["C", 0.3333, 0.8333, 0.4703], ["C", 0.1667, 1.0, 0.4703], ["C", 0.3333, 0.3333, 0.4703], ["C", 0.5, 0.6667, 0.4703], ["C", 0.5, 0.1667, 0.4703], ["C", 0.6667, 0.5, 0.4703], ["C", 0.8333, 0.8333, 0.4703], ["C", 0.6667, 1.0, 0.4703], ["C", 0.8333, 0.3333, 0.4703], ["C", 0.0, 0.6667, 0.4703], ["C", 0.0, 0.1667, 0.4703], ["Si", 0.1667, 0.5, 0.4335], ["Si", 0.3333, 0.8333, 0.4335], ["Si", 0.1667, 1.0, 0.4335], ["Si", 0.3333, 0.3333, 0.4335], ["Si", 0.5, 0.6667, 0.4335], ["Si", 0.5, 0.1667, 0.4335], ["Si", 0.6667, 0.5, 0.4335], ["Si", 0.8333, 0.8333, 0.4335], ["Si", 0.6667, 1.0, 0.4335], ["Si", 0.8333, 0.3333, 0.4335], ["Si", 0.0, 0.6667, 0.4335], ["Si", 0.0, 0.1667, 0.4335], ["C", 0.1667, 0.6667, 0.4213], ["C", 0.3333, 0.0, 0.4213], ["C", 0.1667, 0.1667, 0.4213], ["C", 0.3333, 0.5, 0.4213], ["C", 0.5, 0.8333, 0.4213], ["C", 0.5, 0.3333, 0.4213], ["C", 0.6667, 0.6667, 0.4213], ["C", 0.8333, 0.0, 0.4213], ["C", 0.6667, 0.1667, 0.4213], ["C", 0.8333, 0.5, 0.4213], ["C", 0.0, 0.8333, 0.4213], ["C", 0.0, 0.3333, 0.4213], ["Si", 0.1667, 0.6667, 0.3847], ["Si", 0.3333, 0.0, 0.3847], ["Si", 0.1667, 0.1667, 0.3847], ["Si", 0.3333, 0.5, 0.3847], ["Si", 0.5, 0.8333, 0.3847], ["Si", 0.5, 0.3333, 0.3847], ["Si", 0.6667, 0.6667, 0.3847], ["Si", 0.8333, 0.0, 0.3847], ["Si", 0.6667, 0.1667, 0.3847], ["Si", 0.8333, 0.5, 0.3847], ["Si", 0.0, 0.8333, 0.3847], ["Si", 0.0, 0.3333, 0.3847], ["C", 1.0, 0.5, 0.3726], ["C", 0.1667, 0.8333, 0.3726], ["C", 0.0, 0.0, 0.3726], ["C", 0.1667, 0.3333, 0.3726], ["C", 0.3333, 0.6667, 0.3726], ["C", 0.3333, 0.1667, 0.3726], ["C", 0.5, 0.5, 0.3726], ["C", 0.6667, 0.8333, 0.3726], ["C", 0.5, 1.0, 0.3726], ["C", 0.6667, 0.3333, 0.3726], ["C", 0.8333, 0.6667, 0.3726], ["C", 0.8333, 0.1667, 0.3726], ["Si", 1.0, 0.5, 0.3359], ["Si", 0.1667, 0.8333, 0.3359], ["Si", 0.0, 0.0, 0.3359], ["Si", 0.1667, 0.3333, 0.3359], ["Si", 0.3333, 0.6667, 0.3359], ["Si", 0.3333, 0.1667, 0.3359], ["Si", 0.5, 0.5, 0.3359], ["Si", 0.6667, 0.8333, 0.3359], ["Si", 0.5, 1.0, 0.3359], ["Si", 0.6667, 0.3333, 0.3359], ["Si", 0.8333, 0.6667, 0.3359], ["Si", 0.8333, 0.1667, 0.3359], ["C", 0.1667, 0.6667, 0.3237], ["C", 0.3333, 0.0, 0.3237], ["C", 0.1667, 0.1667, 0.3237], ["C", 0.3333, 0.5, 0.3237], ["C", 0.5, 0.8333, 0.3237], ["C", 0.5, 0.3333, 0.3237], ["C", 0.6667, 0.6667, 0.3237], ["C", 0.8333, 0.0, 0.3237], ["C", 0.6667, 0.1667, 0.3237], ["C", 0.8333, 0.5, 0.3237], ["C", 0.0, 0.8333, 0.3237], ["C", 0.0, 0.3333, 0.3237], ["H", 0.1667, 0.6667, 0.303], ["H", 0.3333, 0.0, 0.303], ["H", 0.1667, 0.1667, 0.303], ["H", 0.3333, 0.5, 0.303], ["H", 0.5, 0.8333, 0.303], ["H", 0.5, 0.3333, 0.303], ["H", 0.6667, 0.6667, 0.303], ["H", 0.8333, 0.0, 0.303], ["H", 0.6667, 0.1667, 0.303], ["H", 0.8333, 0.5, 0.303], ["H", 0.0, 0.8333, 0.303], ["H", 0.0, 0.3333, 0.303], ["Si", 0.0064, 0.5029, 0.9991], ["Si", 0.1592, 0.8281, 0.9971], ["Si", 0.9933, 0.9974, 0.9994], ["Si", 0.1688, 0.3377, 0.0082], ["Si", 0.3308, 0.6709, 0.0], ["Si", 0.3335, 0.1664, 0.997], ["Si", 0.5013, 0.5013, 0.9948], ["Si", 0.6668, 0.838, 0.9974], ["Si", 0.5007, 0.0013, 0.9987], ["Si", 0.6674, 0.3333, 0.0], ["Si", 0.8336, 0.6656, 0.0088], ["Si", 0.8335, 0.1675, 0.9983], ["C", 0.1653, 0.6678, 0.0128], ["C", 0.3305, 0.999, 0.0102], ["C", 0.1661, 0.1665, 0.0112], ["C", 0.3376, 0.5045, 0.0116], ["C", 0.5, 0.8346, 0.0118], ["C", 0.4994, 0.3343, 0.0104], ["C", 0.6657, 0.6677, 0.0109], ["C", 0.832, 0.0022, 0.0121], ["C", 0.6673, 0.1674, 0.0121], ["C", 0.8359, 0.4986, 0.0126], ["C", 1.0, 0.8359, 0.0129], ["C", 0.9986, 0.3333, 0.0126], ["Si", 0.1669, 0.6677, 0.0486], ["Si", 0.3335, 0.9997, 0.0475], ["Si", 0.1667, 0.1657, 0.049], ["Si", 0.3354, 0.5017, 0.049], ["Si", 0.5002, 0.8346, 0.0482], ["Si", 0.4995, 0.333, 0.0476], ["Si", 0.6652, 0.6669, 0.0487], ["Si", 0.8323, 0.0004, 0.0483], ["Si", 0.6659, 0.1657, 0.0484], ["Si", 0.834, 0.499, 0.0496], ["Si", 0.0011, 0.8347, 0.0495], ["Si", 0.9988, 0.3331, 0.0495], ["C", 0.1667, 0.5, 0.0609], ["C", 0.3333, 0.8333, 0.0609], ["C", 0.1667, 1.0, 0.0609], ["C", 0.3333, 0.3333, 0.0609], ["C", 0.5, 0.6667, 0.0609], ["C", 0.5, 0.1667, 0.0609], ["C", 0.6667, 0.5, 0.0609], ["C", 0.8333, 0.8333, 0.0609], ["C", 0.6667, 1.0, 0.0609], ["C", 0.8333, 0.3333, 0.0609], ["C", 0.0, 0.6667, 0.0609], ["C", 0.0, 0.1667, 0.0609], ["Si", 0.1667, 0.5, 0.0976], ["Si", 0.3333, 0.8333, 0.0976], ["Si", 0.1667, 1.0, 0.0976], ["Si", 0.3333, 0.3333, 0.0976], ["Si", 0.5, 0.6667, 0.0976], ["Si", 0.5, 0.1667, 0.0976], ["Si", 0.6667, 0.5, 0.0976], ["Si", 0.8333, 0.8333, 0.0976], ["Si", 0.6667, 1.0, 0.0976], ["Si", 0.8333, 0.3333, 0.0976], ["Si", 0.0, 0.6667, 0.0976], ["Si", 0.0, 0.1667, 0.0976], ["C", 0.1667, 0.6667, 0.1098], ["C", 0.3333, 0.0, 0.1098], ["C", 0.1667, 0.1667, 0.1098], ["C", 0.3333, 0.5, 0.1098], ["C", 0.5, 0.8333, 0.1098], ["C", 0.5, 0.3333, 0.1098], ["C", 0.6667, 0.6667, 0.1098], ["C", 0.8333, 0.0, 0.1098], ["C", 0.6667, 0.1667, 0.1098], ["C", 0.8333, 0.5, 0.1098], ["C", 0.0, 0.8333, 0.1098], ["C", 0.0, 0.3333, 0.1098], ["Si", 0.1667, 0.6667, 0.1464], ["Si", 0.3333, 0.0, 0.1464], ["Si", 0.1667, 0.1667, 0.1464], ["Si", 0.3333, 0.5, 0.1464], ["Si", 0.5, 0.8333, 0.1464], ["Si", 0.5, 0.3333, 0.1464], ["Si", 0.6667, 0.6667, 0.1464], ["Si", 0.8333, 0.0, 0.1464], ["Si", 0.6667, 0.1667, 0.1464], ["Si", 0.8333, 0.5, 0.1464], ["Si", 0.0, 0.8333, 0.1464], ["Si", 0.0, 0.3333, 0.1464], ["C", 1.0, 0.5, 0.1585], ["C", 0.1667, 0.8333, 0.1585], ["C", 0.0, 0.0, 0.1585], ["C", 0.1667, 0.3333, 0.1585], ["C", 0.3333, 0.6667, 0.1585], ["C", 0.3333, 0.1667, 0.1585], ["C", 0.5, 0.5, 0.1585], ["C", 0.6667, 0.8333, 0.1585], ["C", 0.5, 1.0, 0.1585], ["C", 0.6667, 0.3333, 0.1585], ["C", 0.8333, 0.6667, 0.1585], ["C", 0.8333, 0.1667, 0.1585], ["Si", 1.0, 0.5, 0.1952], ["Si", 0.1667, 0.8333, 0.1952], ["Si", 0.0, 0.0, 0.1952], ["Si", 0.1667, 0.3333, 0.1952], ["Si", 0.3333, 0.6667, 0.1952], ["Si", 0.3333, 0.1667, 0.1952], ["Si", 0.5, 0.5, 0.1952], ["Si", 0.6667, 0.8333, 0.1952], ["Si", 0.5, 1.0, 0.1952], ["Si", 0.6667, 0.3333, 0.1952], ["Si", 0.8333, 0.6667, 0.1952], ["Si", 0.8333, 0.1667, 0.1952], ["C", 0.1667, 0.6667, 0.2074], ["C", 0.3333, 0.0, 0.2074], ["C", 0.1667, 0.1667, 0.2074], ["C", 0.3333, 0.5, 0.2074], ["C", 0.5, 0.8333, 0.2074], ["C", 0.5, 0.3333, 0.2074], ["C", 0.6667, 0.6667, 0.2074], ["C", 0.8333, 0.0, 0.2074], ["C", 0.6667, 0.1667, 0.2074], ["C", 0.8333, 0.5, 0.2074], ["C", 0.0, 0.8333, 0.2074], ["C", 0.0, 0.3333, 0.2074], ["H", 0.1667, 0.6667, 0.2282], ["H", 0.3333, 0.0, 0.2282], ["H", 0.1667, 0.1667, 0.2282], ["H", 0.3333, 0.5, 0.2282], ["H", 0.5, 0.8333, 0.2282], ["H", 0.5, 0.3333, 0.2282], ["H", 0.6667, 0.6667, 0.2282], ["H", 0.8333, 0.0, 0.2282], ["H", 0.6667, 0.1667, 0.2282], ["H", 0.8333, 0.5, 0.2282], ["H", 0.0, 0.8333, 0.2282], ["H", 0.0, 0.3333, 0.2282], ["Sr", 0.5202, 0.9446, 0.7206], ["N", 0.8856, 0.0158, 0.6397], ["O", 0.8571, 0.5754, 0.7131], ["O", 0.1636, 0.3704, 0.566], ["O", 0.8164, 0.3779, 0.9199], ["N", 0.8368, 0.1785, 0.9649], ["Sr", 0.0099, 0.7642, 0.5905], ["Sr", 0.3225, 0.9631, 0.9343], ["N", 0.0346, 0.5742, 0.6663], ["O", 0.6968, 0.3412, 0.7914], ["O", 0.3305, 0.7229, 0.8126], ["N", 0.6735, 0.8495, 0.9651], ["Sr", 0.5908, 0.5473, 0.8713], ["O", 0.354, 0.2043, 0.7305], ["N", 0.009, 0.4893, 0.9665], ["N", 0.1594, 0.9714, 0.6256], ["O", 0.7075, 0.4231, 0.8602], ["Sr", 0.7122, 0.696, 0.7069], ["O", 0.1373, 0.3292, 0.6898], ["Sr", 0.0353, 0.3588, 0.6454], ["Sr", 0.4719, 0.1505, 0.7667], ["Sr", 0.3596, 0.8554, 0.8515], ["O", 0.5061, 0.4833, 0.5614], ["Al", 0.8435, 0.3473, 0.9522], ["Sr", 0.9075, 0.6047, 0.7615], ["Sr", 0.8519, 0.2527, 0.7681], ["O", 0.3133, 0.6684, 0.9689], ["Sr", 0.3032, 0.2778, 0.6643], ["N", 0.6193, 0.7905, 0.564], ["N", 0.2073, 0.6808, 0.9173], ["Al", 0.2281, 0.6833, 0.7382], ["O", 0.9929, 0.9907, 0.9684], ["O", 0.5704, 0.6061, 0.6065], ["Sr", 0.0478, 0.9261, 0.812], ["O", 0.2431, 0.3659, 0.6265], ["O", 0.0694, 0.5098, 0.7467], ["O", 0.5458, 0.0459, 0.5638], ["O", 0.576, 0.2476, 0.6153], ["Sr", 0.3652, 0.6482, 0.594], ["Sr", 0.6549, 0.7229, 0.6456], ["Sr", 0.5483, 0.2177, 0.829], ["Al", 0.8799, 0.9735, 0.7588], ["O", 0.941, 0.8504, 0.7582], ["O", 0.6917, 0.3453, 0.9687], ["Sr", 0.2, 0.4746, 0.8284], ["Sr", 0.5981, 0.3279, 0.7052], ["Al", 0.983, 0.8968, 0.6446], ["O", 0.6458, 0.9918, 0.9183], ["O", 0.3748, 0.6393, 0.7339], ["O", 0.4081, 0.1602, 0.9006], ["O", 0.3383, 0.1676, 0.5655], ["Sr", 0.0811, 0.1309, 0.6019], ["Sr", 0.1455, 0.451, 0.8938], ["N", 0.5059, 0.516, 0.9627], ["Sr", 0.9186, 0.0508, 0.6894], ["Sr", 0.6545, 0.0466, 0.6518], ["O", 0.9679, 0.004, 0.8502], ["Sr", 0.3789, 0.0104, 0.5975], ["O", 0.0514, 0.7089, 0.8006], ["Sr", 0.2263, 0.3411, 0.7337], ["O", 0.7406, 0.2625, 0.6745], ["N", 0.312, 0.8444, 0.7614], ["N", 0.3081, 0.9951, 0.8147], ["Sr", 0.1574, 0.9542, 0.7279], ["O", 0.9706, 0.311, 0.8112], ["Al", 0.6444, 0.6472, 0.5757], ["Sr", 0.6461, 0.1897, 0.8906], ["Sr", 0.8394, 0.9695, 0.8919], ["N", 0.1289, 0.8031, 0.9653], ["Sr", 0.4749, 0.6944, 0.9356], ["O", 0.3286, 0.4301, 0.8656], ["N", 0.8563, 0.1936, 0.5652], ["O", 0.324, 0.167, 0.9656], ["Sr", 0.7071, 0.3128, 0.5774], ["O", 0.9875, 0.9693, 0.5661], ["Al", 0.2473, 0.8185, 0.7959], ["O", 0.7974, 0.6371, 0.5633], ["O", 0.6347, 0.8731, 0.6883], ["Sr", 0.3434, 0.6078, 0.6866], ["O", 0.5175, 0.0085, 0.9669], ["O", 0.7656, 0.7112, 0.9038], ["Sr", 0.8132, 0.0724, 0.8256], ["N", 0.7455, 0.9679, 0.7797], ["Sr", 0.8966, 0.4825, 0.8256], ["Sr", 0.787, 0.4632, 0.6427], ["Sr", 0.2332, 0.8228, 0.6537], ["O", 0.0786, 0.5495, 0.8592], ["O", 0.6114, 0.0546, 0.851], ["Sr", 0.491, 0.7631, 0.7775], ["O", 0.9867, 0.5059, 0.5602], ["Sr", 0.7129, 0.9872, 0.5921], ["N", 0.9884, 0.8556, 0.6821], ["O", 0.9369, 0.3924, 0.6069], ["Sr", 0.4243, 0.3496, 0.6015], ["O", 0.4488, 0.8504, 0.6259], ["N", 0.5273, 0.5033, 0.6795], ["Sr", 0.0997, 0.2162, 0.9496], ["O", 0.9815, 0.1221, 0.7385], ["N", 0.2698, 0.7748, 0.5589], ["O", 0.0613, 0.1839, 0.9058], ["N", 0.2071, 0.765, 0.707], ["Al", 0.012, 0.6908, 0.6913], ["Sr", 0.9393, 0.3917, 0.7048], ["Sr", 0.5216, 0.3353, 0.9382], ["O", 0.6579, 0.1883, 0.7354], ["Al", 0.1546, 0.6558, 0.9515], ["O", 0.8684, 0.7208, 0.6295], ["Sr", 0.8356, 0.7524, 0.9497], ["Al", 0.6786, 0.0116, 0.9519], ["Sr", 0.938, 0.595, 0.8929], ["Sr", 0.215, 0.1682, 0.8745], ["Al", 0.9991, 0.3664, 0.577]]}, "structure_after_r2scan": {"lattice_angstrom": [[9.228, 5.328, 0.0], [-9.228, 5.328, 0.0], [0.0, 0.0, 51.594]], "sites_fractional": [["Si", 0.9983, 0.5, 0.5286], ["Si", 0.1844, 0.8226, 0.5326], ["Si", 0.993, 0.9949, 0.535], ["Si", 0.1682, 0.3416, 0.5334], ["Si", 0.3231, 0.6881, 0.5315], ["Si", 0.3274, 0.1606, 0.534], ["Si", 0.4987, 0.5001, 0.5296], ["Si", 0.6552, 0.8272, 0.532], ["Si", 0.5061, 0.0068, 0.533], ["Si", 0.6626, 0.3328, 0.5209], ["Si", 0.8299, 0.6656, 0.5318], ["Si", 0.8406, 0.171, 0.5329], ["C", 0.1577, 0.6601, 0.5152], ["C", 0.3358, 0.0017, 0.5202], ["C", 0.1634, 0.1677, 0.5221], ["C", 0.3332, 0.5087, 0.521], ["C", 0.4982, 0.8396, 0.5187], ["C", 0.4922, 0.3286, 0.5185], ["C", 0.6665, 0.6661, 0.5183], ["C", 0.8292, 0.9971, 0.5204], ["C", 0.6713, 0.17, 0.5185], ["C", 0.8305, 0.5015, 0.5181], ["C", 0.0048, 0.8309, 0.5225], ["C", 0.0026, 0.3349, 0.5185], ["Si", 0.1659, 0.6656, 0.4807], ["Si", 0.3328, 0.9995, 0.4833], ["Si", 0.1652, 0.1663, 0.484], ["Si", 0.3328, 0.503, 0.4833], ["Si", 0.4993, 0.8343, 0.4826], ["Si", 0.497, 0.3316, 0.4813], ["Si", 0.6672, 0.6677, 0.4823], ["Si", 0.833, 0.9996, 0.4836], ["Si", 0.6675, 0.1655, 0.4816], ["Si", 0.8341, 0.5016, 0.481], ["Si", 0.0018, 0.8334, 0.4839], ["Si", 0.0014, 0.333, 0.4824], ["C", 0.1667, 0.5, 0.4703], ["C", 0.3333, 0.8333, 0.4703], ["C", 0.1667, 1.0, 0.4703], ["C", 0.3333, 0.3333, 0.4703], ["C", 0.5, 0.6667, 0.4703], ["C", 0.5, 0.1667, 0.4703], ["C", 0.6667, 0.5, 0.4703], ["C", 0.8333, 0.8333, 0.4703], ["C", 0.6667, 1.0, 0.4703], ["C", 0.8333, 0.3333, 0.4703], ["C", 0.0, 0.6667, 0.4703], ["C", 0.0, 0.1667, 0.4703], ["Si", 0.1667, 0.5, 0.4335], ["Si", 0.3333, 0.8333, 0.4335], ["Si", 0.1667, 1.0, 0.4335], ["Si", 0.3333, 0.3333, 0.4335], ["Si", 0.5, 0.6667, 0.4335], ["Si", 0.5, 0.1667, 0.4335], ["Si", 0.6667, 0.5, 0.4335], ["Si", 0.8333, 0.8333, 0.4335], ["Si", 0.6667, 1.0, 0.4335], ["Si", 0.8333, 0.3333, 0.4335], ["Si", 0.0, 0.6667, 0.4335], ["Si", 0.0, 0.1667, 0.4335], ["C", 0.1667, 0.6667, 0.4213], ["C", 0.3333, 0.0, 0.4213], ["C", 0.1667, 0.1667, 0.4213], ["C", 0.3333, 0.5, 0.4213], ["C", 0.5, 0.8333, 0.4213], ["C", 0.5, 0.3333, 0.4213], ["C", 0.6667, 0.6667, 0.4213], ["C", 0.8333, 0.0, 0.4213], ["C", 0.6667, 0.1667, 0.4213], ["C", 0.8333, 0.5, 0.4213], ["C", 0.0, 0.8333, 0.4213], ["C", 0.0, 0.3333, 0.4213], ["Si", 0.1667, 0.6667, 0.3847], ["Si", 0.3333, 0.0, 0.3847], ["Si", 0.1667, 0.1667, 0.3847], ["Si", 0.3333, 0.5, 0.3847], ["Si", 0.5, 0.8333, 0.3847], ["Si", 0.5, 0.3333, 0.3847], ["Si", 0.6667, 0.6667, 0.3847], ["Si", 0.8333, 0.0, 0.3847], ["Si", 0.6667, 0.1667, 0.3847], ["Si", 0.8333, 0.5, 0.3847], ["Si", 0.0, 0.8333, 0.3847], ["Si", 0.0, 0.3333, 0.3847], ["C", 1.0, 0.5, 0.3726], ["C", 0.1667, 0.8333, 0.3726], ["C", 0.0, 0.0, 0.3726], ["C", 0.1667, 0.3333, 0.3726], ["C", 0.3333, 0.6667, 0.3726], ["C", 0.3333, 0.1667, 0.3726], ["C", 0.5, 0.5, 0.3726], ["C", 0.6667, 0.8333, 0.3726], ["C", 0.5, 1.0, 0.3726], ["C", 0.6667, 0.3333, 0.3726], ["C", 0.8333, 0.6667, 0.3726], ["C", 0.8333, 0.1667, 0.3726], ["Si", 1.0, 0.5, 0.3359], ["Si", 0.1667, 0.8333, 0.3359], ["Si", 0.0, 0.0, 0.3359], ["Si", 0.1667, 0.3333, 0.3359], ["Si", 0.3333, 0.6667, 0.3359], ["Si", 0.3333, 0.1667, 0.3359], ["Si", 0.5, 0.5, 0.3359], ["Si", 0.6667, 0.8333, 0.3359], ["Si", 0.5, 1.0, 0.3359], ["Si", 0.6667, 0.3333, 0.3359], ["Si", 0.8333, 0.6667, 0.3359], ["Si", 0.8333, 0.1667, 0.3359], ["C", 0.1667, 0.6667, 0.3237], ["C", 0.3333, 0.0, 0.3237], ["C", 0.1667, 0.1667, 0.3237], ["C", 0.3333, 0.5, 0.3237], ["C", 0.5, 0.8333, 0.3237], ["C", 0.5, 0.3333, 0.3237], ["C", 0.6667, 0.6667, 0.3237], ["C", 0.8333, 0.0, 0.3237], ["C", 0.6667, 0.1667, 0.3237], ["C", 0.8333, 0.5, 0.3237], ["C", 0.0, 0.8333, 0.3237], ["C", 0.0, 0.3333, 0.3237], ["H", 0.1667, 0.6667, 0.303], ["H", 0.3333, 0.0, 0.303], ["H", 0.1667, 0.1667, 0.303], ["H", 0.3333, 0.5, 0.303], ["H", 0.5, 0.8333, 0.303], ["H", 0.5, 0.3333, 0.303], ["H", 0.6667, 0.6667, 0.303], ["H", 0.8333, 0.0, 0.303], ["H", 0.6667, 0.1667, 0.303], ["H", 0.8333, 0.5, 0.303], ["H", 0.0, 0.8333, 0.303], ["H", 0.0, 0.3333, 0.303], ["Si", 0.0102, 0.5011, 0.9989], ["Si", 0.1596, 0.825, 0.9968], ["Si", 0.9926, 0.9926, 1.0], ["Si", 0.1687, 0.3356, 0.0077], ["Si", 0.3326, 0.6701, 0.9996], ["Si", 0.3327, 0.163, 0.9975], ["Si", 0.5012, 0.4992, 0.9957], ["Si", 0.667, 0.8345, 0.9981], ["Si", 0.5011, 0.9998, 0.9993], ["Si", 0.6709, 0.3323, 0.9998], ["Si", 0.8341, 0.6639, 0.0087], ["Si", 0.8339, 0.1635, 0.9988], ["C", 0.1673, 0.6666, 0.0126], ["C", 0.3303, 0.9965, 0.0104], ["C", 0.166, 0.1645, 0.0112], ["C", 0.3371, 0.5027, 0.0115], ["C", 0.5004, 0.8329, 0.012], ["C", 0.5009, 0.3318, 0.0102], ["C", 0.6657, 0.6647, 0.0115], ["C", 0.8325, 0.9991, 0.0125], ["C", 0.6682, 0.1662, 0.0122], ["C", 0.838, 0.4979, 0.0123], ["C", 0.0009, 0.8327, 0.013], ["C", 0.9988, 0.3309, 0.0128], ["Si", 0.1672, 0.6674, 0.0484], ["Si", 0.3334, 0.999, 0.0475], ["Si", 0.1663, 0.1658, 0.049], ["Si", 0.3347, 0.5011, 0.0489], ["Si", 0.5, 0.8341, 0.0482], ["Si", 0.4999, 0.3323, 0.0475], ["Si", 0.6657, 0.6665, 0.0489], ["Si", 0.8323, 0.9999, 0.0484], ["Si", 0.666, 0.1655, 0.0484], ["Si", 0.8345, 0.4992, 0.0494], ["Si", 0.0008, 0.8339, 0.0495], ["Si", 0.9991, 0.3327, 0.0494], ["C", 0.1667, 0.5, 0.0609], ["C", 0.3333, 0.8333, 0.0609], ["C", 0.1667, 1.0, 0.0609], ["C", 0.3333, 0.3333, 0.0609], ["C", 0.5, 0.6667, 0.0609], ["C", 0.5, 0.1667, 0.0609], ["C", 0.6667, 0.5, 0.0609], ["C", 0.8333, 0.8333, 0.0609], ["C", 0.6667, 1.0, 0.0609], ["C", 0.8333, 0.3333, 0.0609], ["C", 0.0, 0.6667, 0.0609], ["C", 0.0, 0.1667, 0.0609], ["Si", 0.1667, 0.5, 0.0976], ["Si", 0.3333, 0.8333, 0.0976], ["Si", 0.1667, 1.0, 0.0976], ["Si", 0.3333, 0.3333, 0.0976], ["Si", 0.5, 0.6667, 0.0976], ["Si", 0.5, 0.1667, 0.0976], ["Si", 0.6667, 0.5, 0.0976], ["Si", 0.8333, 0.8333, 0.0976], ["Si", 0.6667, 1.0, 0.0976], ["Si", 0.8333, 0.3333, 0.0976], ["Si", 0.0, 0.6667, 0.0976], ["Si", 0.0, 0.1667, 0.0976], ["C", 0.1667, 0.6667, 0.1098], ["C", 0.3333, 0.0, 0.1098], ["C", 0.1667, 0.1667, 0.1098], ["C", 0.3333, 0.5, 0.1098], ["C", 0.5, 0.8333, 0.1098], ["C", 0.5, 0.3333, 0.1098], ["C", 0.6667, 0.6667, 0.1098], ["C", 0.8333, 0.0, 0.1098], ["C", 0.6667, 0.1667, 0.1098], ["C", 0.8333, 0.5, 0.1098], ["C", 0.0, 0.8333, 0.1098], ["C", 0.0, 0.3333, 0.1098], ["Si", 0.1667, 0.6667, 0.1464], ["Si", 0.3333, 0.0, 0.1464], ["Si", 0.1667, 0.1667, 0.1464], ["Si", 0.3333, 0.5, 0.1464], ["Si", 0.5, 0.8333, 0.1464], ["Si", 0.5, 0.3333, 0.1464], ["Si", 0.6667, 0.6667, 0.1464], ["Si", 0.8333, 0.0, 0.1464], ["Si", 0.6667, 0.1667, 0.1464], ["Si", 0.8333, 0.5, 0.1464], ["Si", 0.0, 0.8333, 0.1464], ["Si", 0.0, 0.3333, 0.1464], ["C", 1.0, 0.5, 0.1585], ["C", 0.1667, 0.8333, 0.1585], ["C", 0.0, 0.0, 0.1585], ["C", 0.1667, 0.3333, 0.1585], ["C", 0.3333, 0.6667, 0.1585], ["C", 0.3333, 0.1667, 0.1585], ["C", 0.5, 0.5, 0.1585], ["C", 0.6667, 0.8333, 0.1585], ["C", 0.5, 1.0, 0.1585], ["C", 0.6667, 0.3333, 0.1585], ["C", 0.8333, 0.6667, 0.1585], ["C", 0.8333, 0.1667, 0.1585], ["Si", 1.0, 0.5, 0.1952], ["Si", 0.1667, 0.8333, 0.1952], ["Si", 0.0, 0.0, 0.1952], ["Si", 0.1667, 0.3333, 0.1952], ["Si", 0.3333, 0.6667, 0.1952], ["Si", 0.3333, 0.1667, 0.1952], ["Si", 0.5, 0.5, 0.1952], ["Si", 0.6667, 0.8333, 0.1952], ["Si", 0.5, 1.0, 0.1952], ["Si", 0.6667, 0.3333, 0.1952], ["Si", 0.8333, 0.6667, 0.1952], ["Si", 0.8333, 0.1667, 0.1952], ["C", 0.1667, 0.6667, 0.2074], ["C", 0.3333, 0.0, 0.2074], ["C", 0.1667, 0.1667, 0.2074], ["C", 0.3333, 0.5, 0.2074], ["C", 0.5, 0.8333, 0.2074], ["C", 0.5, 0.3333, 0.2074], ["C", 0.6667, 0.6667, 0.2074], ["C", 0.8333, 0.0, 0.2074], ["C", 0.6667, 0.1667, 0.2074], ["C", 0.8333, 0.5, 0.2074], ["C", 0.0, 0.8333, 0.2074], ["C", 0.0, 0.3333, 0.2074], ["H", 0.1667, 0.6667, 0.2282], ["H", 0.3333, 0.0, 0.2282], ["H", 0.1667, 0.1667, 0.2282], ["H", 0.3333, 0.5, 0.2282], ["H", 0.5, 0.8333, 0.2282], ["H", 0.5, 0.3333, 0.2282], ["H", 0.6667, 0.6667, 0.2282], ["H", 0.8333, 0.0, 0.2282], ["H", 0.6667, 0.1667, 0.2282], ["H", 0.8333, 0.5, 0.2282], ["H", 0.0, 0.8333, 0.2282], ["H", 0.0, 0.3333, 0.2282], ["Sr", 0.5999, 0.9114, 0.7331], ["N", 0.8909, 0.9648, 0.6418], ["O", 0.8761, 0.5435, 0.7148], ["O", 0.1689, 0.3715, 0.5657], ["O", 0.8481, 0.3658, 0.9193], ["N", 0.8372, 0.1704, 0.9654], ["Sr", 0.0041, 0.6828, 0.5956], ["Sr", 0.3289, 0.9616, 0.9357], ["N", 0.1007, 0.5749, 0.6715], ["O", 0.6894, 0.2458, 0.7994], ["O", 0.3582, 0.683, 0.8221], ["N", 0.6724, 0.842, 0.9658], ["Sr", 0.5508, 0.4532, 0.8796], ["O", 0.3899, 0.1917, 0.7365], ["N", 0.0192, 0.4851, 0.9663], ["N", 0.1545, 0.9139, 0.6247], ["O", 0.7154, 0.3881, 0.8627], ["Sr", 0.726, 0.6588, 0.7069], ["O", 0.1668, 0.3146, 0.6935], ["Sr", 0.0462, 0.3555, 0.6464], ["Sr", 0.4895, 0.0985, 0.7713], ["Sr", 0.3115, 0.7652, 0.8652], ["O", 0.5123, 0.4855, 0.5607], ["Al", 0.8537, 0.3415, 0.9527], ["Sr", 0.9894, 0.6189, 0.76], ["Sr", 0.8758, 0.2272, 0.772], ["O", 0.3186, 0.6714, 0.9683], ["Sr", 0.3285, 0.266, 0.6663], ["N", 0.6186, 0.7897, 0.5638], ["N", 0.2137, 0.6828, 0.9158], ["Al", 0.2667, 0.6551, 0.7464], ["O", 0.9897, 0.9784, 0.9691], ["O", 0.5727, 0.6081, 0.6059], ["Sr", 0.0608, 0.8724, 0.8164], ["O", 0.235, 0.3187, 0.6297], ["O", 0.1104, 0.4683, 0.7521], ["O", 0.5476, 0.0442, 0.5634], ["O", 0.5665, 0.2556, 0.6156], ["Sr", 0.3859, 0.673, 0.5925], ["Sr", 0.6615, 0.6916, 0.6464], ["Sr", 0.5506, 0.1389, 0.8372], ["Al", 0.9134, 0.947, 0.761], ["O", 0.0056, 0.8543, 0.7668], ["O", 0.7024, 0.3466, 0.9683], ["Sr", 0.2015, 0.4358, 0.8333], ["Sr", 0.6216, 0.2962, 0.7103], ["Al", 0.9902, 0.8496, 0.6468], ["O", 0.6299, 0.9699, 0.9205], ["O", 0.4102, 0.6154, 0.7382], ["O", 0.4318, 0.1844, 0.9004], ["O", 0.3355, 0.1617, 0.5655], ["Sr", 0.087, 0.0853, 0.6057], ["Sr", 0.1128, 0.4121, 0.8984], ["N", 0.5056, 0.513, 0.9636], ["Sr", 0.9523, 0.03, 0.6897], ["Sr", 0.6776, 0.0046, 0.6567], ["O", 0.9664, 0.9537, 0.8521], ["Sr", 0.384, 0.0061, 0.5973], ["O", 0.0737, 0.6566, 0.8046], ["Sr", 0.2498, 0.3217, 0.7377], ["O", 0.7872, 0.2402, 0.6743], ["N", 0.3537, 0.8011, 0.7716], ["N", 0.3098, 0.9355, 0.8255], ["Sr", 0.1854, 0.9514, 0.7293], ["O", 0.9834, 0.2662, 0.8144], ["Al", 0.6492, 0.6484, 0.5752], ["Sr", 0.6619, 0.174, 0.8946], ["Sr", 0.8052, 0.9342, 0.8904], ["N", 0.1308, 0.7987, 0.9648], ["Sr", 0.4797, 0.6876, 0.9355], ["O", 0.3015, 0.3872, 0.8712], ["N", 0.8548, 0.1975, 0.5652], ["O", 0.3199, 0.1597, 0.966], ["Sr", 0.7054, 0.3063, 0.5781], ["O", 0.9732, 0.9793, 0.5661], ["Al", 0.2739, 0.7733, 0.8051], ["O", 0.8057, 0.641, 0.5641], ["O", 0.6662, 0.8471, 0.6924], ["Sr", 0.329, 0.5925, 0.6915], ["O", 0.519, 0.0084, 0.9675], ["O", 0.7317, 0.6652, 0.9062], ["Sr", 0.8245, 0.0272, 0.8264], ["N", 0.7539, 0.925, 0.7762], ["Sr", 0.8911, 0.4306, 0.8276], ["Sr", 0.7525, 0.4185, 0.6479], ["Sr", 0.2621, 0.8225, 0.6539], ["O", 0.0791, 0.5249, 0.8619], ["O", 0.6678, 0.0229, 0.8597], ["Sr", 0.5105, 0.7099, 0.7857], ["O", 0.9882, 0.5028, 0.5601], ["Sr", 0.7449, 0.9856, 0.5914], ["N", 0.03, 0.8374, 0.6843], ["O", 0.9607, 0.4079, 0.6071], ["Sr", 0.4161, 0.3513, 0.5996], ["O", 0.4719, 0.8562, 0.6267], ["N", 0.5692, 0.4668, 0.6782], ["Sr", 0.0935, 0.1971, 0.9498], ["O", 0.0094, 0.0854, 0.7387], ["N", 0.2711, 0.7716, 0.5586], ["O", 0.0335, 0.1429, 0.9067], ["N", 0.1975, 0.7263, 0.7206], ["Al", 0.0457, 0.6708, 0.6959], ["Sr", 0.9654, 0.3653, 0.7082], ["Sr", 0.5187, 0.3303, 0.9413], ["O", 0.6895, 0.163, 0.7387], ["Al", 0.1592, 0.6538, 0.9507], ["O", 0.8658, 0.6697, 0.6346], ["Sr", 0.8281, 0.7406, 0.9505], ["Al", 0.6753, 0.0023, 0.9533], ["Sr", 0.923, 0.5775, 0.8922], ["Sr", 0.1932, 0.1272, 0.8772], ["Al", 0.0057, 0.3646, 0.5769]]}, "definitions": "The barrier for holes is the channel's valence edge less the insulator's, and that for electrons is the insulator's conduction edge less the channel's. By our own rule, the glass's valence edge passes over one filled level for every 20 anions, which in oxides usually puts it 0.2 to 0.7 eV under the highest, and with nitrogen can put it further. Its conduction edge passes over up to as many empty levels that are spread over fewer than ten atoms.", "run_times": ["r²SCAN and HSE06 on the channel's crystal (8 atoms): 8 s on 16 vCPUs (Intel Xeon).", "melt, quench and vibrations of the glass with PET-MAD, 6 runs (108 atoms): 1,659 to 2,059 s each on 4 vCPUs (AMD EPYC).", "r²SCAN relaxation of the glass in the DFT code, 5 runs (108 atoms): 147 to 1,600 s each on 16 vCPUs (AMD EPYC, Intel Xeon).", "levels of the glass in the DFT code, once with HSE06 and twice with dielectric-dependent PBE0, 5 runs (108 atoms): 513 to 756 s each on 16 vCPUs (Intel Xeon).", "r²SCAN relaxation of the glass in the DFT code, with no result: 1,129 s on 16 vCPUs (Intel Xeon).", "melt and quench of the insulator on the channel with PET-MAD, 10 runs (280 atoms): 734 to 1,917 s each on 16 vCPUs (AMD EPYC, Intel Xeon).", "r²SCAN relaxation of the stack in the DFT code, 10 runs (376 atoms): 388 to 1,860 s each on 16 vCPUs (Intel Xeon)."]}